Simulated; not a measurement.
{"formula": "NiS2", "space_group": "Pa-3", "property": "the elastic constants, and the bulk, shear and Young's moduli", "method": {"name": "small strains, starting from the crystal as relaxed in r²SCAN+rVV10", "program": "our DFT code", "run_in": "r²SCAN+rVV10", "as_run": ["Our DFT code strained the relaxed crystal, in r²SCAN+rVV10."], "in_general": "The cell is strained slightly along each independent direction, its atoms are relaxed, and the elastic constants are read from the stresses, in the ground state's own method and magnetic order. The moduli are Hill's means for a dense polycrystal at 0 K. They say how a perfect crystal gives at first, and nothing of when it yields or breaks. Our DFT code, VASP or ABINIT gives the forces and stresses, and our own scripts fit the constants to them. Outside our DFT code they also relax the atoms, and they correct VASP's stress for its cutoff."}, "notes": ["Our DFT code strained the relaxed crystal, in r²SCAN+rVV10."], "structure": {"cell": {"a": 5.669}, "sites": [["Ni", "4a", 0, 0, 0], ["S", "8c", 0.3948, 0.3948, 0.3948]], "relaxed_in": "r²SCAN+rVV10", "starting_structure": "a measured one from the Crystallography Open Database"}, "values": {"bulk_modulus_in_GPa": 98, "shear_modulus_in_GPa": 73, "Young's_modulus_in_GPa": 175}, "notes_on_the_results": {"notes": ["Elastic constants in GPa (atoms relaxed under strains of about 1%, averaged over magnetic domains): C₁₁ = 201, C₁₂ = 47.4, C₄₄ = 70.6.", "A polycrystal, by Hill's mean: bulk modulus 98.5 GPa, shear modulus 72.9 GPa, Young's modulus 175 GPa, Poisson's ratio 0.20."]}, "run_times": {"this_calculation": ["Our DFT code, r²SCAN+rVV10 relaxation in a fixed cell for the elastic constants, 5 runs (24 atoms, 5×5×5 k-mesh, spin-polarised): from 2.1 min (1 step) to 6.9 min (4 steps) on 16 vCPUs (Intel Xeon), summing to 25 min."]}}